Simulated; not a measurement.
{"formula": "NbV6Mo12", "space_group": "P-1", "property": "relaxed structure and formation energy", "method": {"name": "r²SCAN", "program": "dft", "known_error": "On alloys and other crystals with few anions or none in our tests, it missed measured formation enthalpies by 0.05 eV per atom and volumes by 1.5% on average. Its competing phases and elements may have used any of our builds. Put on one zero, their energies agreed within 0.13 meV per atom in nine of ten, but about one magnetic run in fifty ended in another state."}, "notes": ["A learned potential took the relaxation's first steps, and DFT finished it. No distortion of lower symmetry was looked for, except any that an order of spins or orbitals brings, so the crystal may be unstable against one.", "The hull is built from a list of measured and predicted phases of these elements, in the same method. Most of those were relaxed by a learned potential and then loosely by DFT, which in a few left the potential's cell as it was.", "In our tests the cohesive energies of 22 transition metals missed by 0.4 eV per atom on average, and a compound carries its elements' errors in proportion.", "The states at the Fermi level are averaged over about 0.1 eV.", "A label such as V1 counts that element's sites, in the structure's order.", "The formation energy is relative to bcc Nb, bcc V and bcc Mo.", "Our list of phases has no other structure of this formula, so none was compared."], "structure": {"cell": {"a": 5.151, "b": 6.759, "c": 9.191, "alpha": 105.76, "beta": 104.93, "gamma": 102}, "sites": [["Nb", "1a", 0, 0, 0], ["V", "2i", 0.1069, 0.8442, 0.5249], ["V", "2i", 0.27, 0.1072, 0.3197], ["V", "2i", 0.425, 0.3733, 0.1066], ["Mo", "2i", 0.0533, 0.4203, 0.266], ["Mo", "2i", 0.1551, 0.2604, 0.7866], ["Mo", "2i", 0.2125, 0.6816, 0.0538], ["Mo", "2i", 0.3154, 0.5253, 0.5789], ["Mo", "2i", 0.3677, 0.9466, 0.8387], ["Mo", "2i", 0.4781, 0.7918, 0.3722]], "relaxed_in": "r²SCAN", "before_relaxation": {"source": "a calculated one from the Alexandria database", "space_group": "P-1", "cell": {"a": 5.173, "b": 6.787, "c": 9.243, "alpha": 105.62, "beta": 104.81, "gamma": 101.95}, "sites": [["Nb", "1a", 0, 0, 0], ["V", "2i", 0.1062, 0.8446, 0.5251], ["V", "2i", 0.2696, 0.1074, 0.3197], ["V", "2i", 0.425, 0.3733, 0.1065], ["Mo", "2i", 0.054, 0.4201, 0.2659], ["Mo", "2i", 0.1552, 0.2606, 0.7868], ["Mo", "2i", 0.2132, 0.6815, 0.0537], ["Mo", "2i", 0.3151, 0.5254, 0.5789], ["Mo", "2i", 0.3683, 0.946, 0.8386], ["Mo", "2i", 0.4775, 0.792, 0.3722]]}}, "values": {"formation_energy_eV_per_atom": -0.11, "energy_above_hull_meV_per_atom": 23, "cohesive_energy_eV_per_atom": 5.48, "band_gap_eV": 0.0, "states_at_fermi_level_per_eV_per_atom": 0.54, "unenhanced_sommerfeld_coefficient_mJ_per_K2_per_mol_of_atoms": 1.26, "density_g_per_cm3": 9.06, "volume_Å3_per_atom": 14.94, "magnetic_order": "none", "dimensions_of_bonding": 3, "is_polar": false, "nearest_neighbours_Å": {"V–Mo": 2.62, "Mo–Mo": 2.66, "Nb–Mo": 2.71}, "neighbours": {"Nb": "10 Mo (4 at 2.71 and 6 at 3.11 Å) and 4 V at 2.72 Å", "V1": "10 Mo (6 at 2.65 to 2.70 and 4 at 3.08 to 3.10 Å) and 4 V (2 at 2.66 to 2.71 and 2 at 3.06 to 3.07 Å)", "V2": "9 Mo (6 at 2.62 to 2.69 and 3 at 3.08 to 3.13 Å), 4 V (1 at 2.71 and 3 at 3.06 to 3.14 Å) and 1 Nb at 2.72 Å", "V3": "11 Mo (7 at 2.65 to 2.72 and 4 at 3.10 to 3.14 Å), 1 Nb at 2.72 Å and 2 V at 3.07 and 3.14 Å", "Mo1": "8 Mo (6 at 2.66 to 2.72 and 2 at 3.09 to 3.11 Å), 5 V (2 at 2.69 to 2.71 and 3 at 3.09 to 3.10 Å) and 1 Nb at 3.11 Å", "Mo2": "5 V (4 at 2.65 to 2.72 and 1 at 3.08 Å), 8 Mo (4 at 2.68 to 2.71 and 4 at 3.10 to 3.11 Å) and 1 Nb at 3.11 Å", "Mo3": "4 V (1 at 2.65, 1 at 2.68 and 2 at 3.13 Å), 9 Mo (5 at 2.67 to 2.72 and 4 at 3.10 to 3.15 Å) and 1 Nb at 2.71 Å", "Mo4": "9 Mo (4 at 2.66 to 2.69 and 5 at 3.09 to 3.10 Å) and 5 V (4 at 2.67 to 2.70 and 1 at 3.08 Å)", "Mo5": "5 V (3 at 2.67 to 2.71 and 2 at 3.13 to 3.14 Å), 7 Mo (4 at 2.68 to 2.74 and 3 at 3.09 to 3.15 Å) and 2 Nb at 2.71 and 3.11 Å", "Mo6": "6 V (4 at 2.62 to 2.68 and 2 at 3.08 to 3.10 Å) and 8 Mo (4 at 2.67 to 2.71 and 4 at 3.06 to 3.11 Å)"}, "lowest_mixture_of_other_formulas": [{"formula": "VMo2", "space_group": "I4/mmm", "share_of_atoms": 0.553, "formation_energy_eV_per_atom": -0.131, "structure_is_from": "Alexandria"}, {"formula": "V2Mo3", "space_group": "R-3m", "share_of_atoms": 0.329, "formation_energy_eV_per_atom": -0.137, "structure_is_from": "Alexandria"}, {"formula": "Nb4Mo5", "space_group": "P-3m1", "share_of_atoms": 0.118, "formation_energy_eV_per_atom": -0.133, "structure_is_by_analogy": true}], "energy_above_that_mixture_meV_per_atom": 23}, "notes_on_the_results": {"notes": ["The relaxed crystal is itself among the listed phases, one from Alexandria.", "No lower state came from starting with parallel or opposed spins."]}, "run_times": {"relaxation_and_ground_state": ["The learned potential PET-OMat, first guess at the structure, which DFT may not use (19 atoms): 9 s on 4 vCPUs (Intel Xeon).", "r²SCAN single point, 12 runs (19 atoms): from 16 s (36 k-points, spin-polarised) to 76 s (140 k-points, spin-polarised, light settings) on 16 vCPUs (Intel Xeon), summing to 8.7 min.", "r²SCAN relaxation, 2 runs (19 atoms): 71 s (140 k-points, 5 steps) and 2.6 min (350 k-points, 4 steps) on 16 vCPUs (Intel Xeon).", "r²SCAN single point with band energies (19 atoms, 168 k-points, bands at 466 k-points): 79 s on 16 vCPUs (Intel Xeon).", "Together these used 3.7 vCPU-hours."]}}